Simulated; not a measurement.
{"material": "amorphous SiO₂/largely crystalline HfO₂ with an oxide layer of 50% La and 50% Sr", "family": "dipole layers between amorphous silica and largely crystalline hafnia", "design": {"dopant": "La", "codopant": "Sr", "share": 50}, "added_cations_1e14_per_cm2": {"La": 3.63, "Sr": 3.63}, "method": "Learned potentials made this structure. NEP89 quenched the two films, and PET-MAD relaxed them, and then, with every mass set to 25 u, melted the middle of the stack at 5000 K, held it at 3200 K for 4.5 ps, cooled it to 1400 K in 9 ps and then to 100 K, and relaxed it. r²SCAN at 500 eV (PAW, Γ point, dipole correction) then relaxed it for up to 12 steps, towards 0.12 eV/Å. Atoms tagged 0 stayed where the potentials put them, and those tagged 2 moved as one body. The undoped stacks' and crystalline oxides' values were calculated beforehand in the DFT code, with the same PAW files. A threshold shift is the vacuum step of a blank, which is the same stack with a layer of HfO₂, less this stack's.", "check_against_measurements": "This method missed its check: for six elements, differences between mean shifts were 0.32 V off, where 0.25 was allowed and predicting no change gives 0.44. That supports a large change's direction, and not its size. The other quantities are unchecked. Measured with Sr alone, in other stacks: the most negative of five caps of unknown dose (Kirsch et al., Applied Physics Letters, 2008), whose shifts were 0.25 to 0.6 V in size (Sivasubramani et al., VLSI Symposium 2007).", "limits": "There is no silicon channel, gate metal or fixed charge, and the layer was put at the interface by hand. The potentials have no explicit long-range electrostatics. PET-MAD's energies favour large dipoles more than r²SCAN's do, so it probably exaggerates differences between layers. The slab's free faces can set its gap. The melt's height is fixed by an assumed volume for each oxide, which the added thickness mostly repeats.", "note": "This is one small glass. Its step scatters from glass to glass by 0.6 to 1.2 V, depending on the layer, so only the mean of many is a prediction. A state's shares are as the DFT code divides it among the atoms, and another division would give other shares.", "zero_of_the_shifts": "The blank only adds HfO₂ to HfO₂, which should shift nothing, yet its vacuum step lies 0.26 ± 0.05 V from that of the stack with no layer, for an unknown cause. So the zero of these shifts is unsure by about that much, and those from the blank were mostly more negative than the measured ones.", "threshold_shift_of_all_cells_V": {"mean": -0.976, "standard_error": 0.083, "cells": 127, "mean_from_the_stack_with_no_layer": -0.716}, "r2SCAN": {"vacuum_step_hafnia_less_silica_eV": -0.558, "slab_gap_eV": 4.087, "highest_filled_state_shares": {"O": 0.94, "Si": 0.0, "Hf": 0.03, "La": 0.01, "Sr": 0.01}, "lowest_empty_state_shares": {"O": 0.41, "Si": 0.0, "Hf": 0.58, "La": 0.01, "Sr": 0.0}, "threshold_shift_V": -0.19, "largest_force_left_eV_per_angstrom": 0.36, "dopants": {"La": {"effective_coordination_number": 5.83, "oxygen_bond_angstrom": 2.45, "share_of_its_oxygens_on_Si": 0.48, "share_of_its_oxygens_on_Hf": 0.52}, "Sr": {"effective_coordination_number": 5.55, "oxygen_bond_angstrom": 2.591, "share_of_its_oxygens_on_Si": 0.6, "share_of_its_oxygens_on_Hf": 0.35}}, "Si_O_Si_bridges": 44, "oxygens_on_one_Si": 9, "O_O_bonds": 0}, "structure_from_the_learned_potentials": {"cell_angstrom": [10.5, 10.5, 29.0], "elements": "O Si Si O Si Si O O O O O O O O Si Si O Si O O Si O Si O O O O O O O O O Si Si Si Si O Si O O O O O O O O O Si Si Si O O Si O Si Si Si O O Si O Si O O O O O O O O Si O O O O Hf O Hf Hf O O Hf O O Hf O O O O O O O O O Hf O O O O Hf Hf O Hf Hf Hf O O Hf O Hf O O Hf Hf Hf O Hf O Hf Hf O Hf O O O O O O O O O O O O Hf O O Hf O O Hf Hf O O O La O La O O O Sr O O O Sr La Sr O Sr La O", "tags": "001111010100100111101010100001111000001110011111100001000101111000001001212112212111211222221112121212211222212222211212111111122121111222211212111111111111111111", "positions_angstrom": [[3.792, 8.636, 7.56], [7.759, 6.128, 5.827], [9.682, 1.237, 9.371], [5.472, 9.349, 12.135], [0.041, 8.796, 8.898], [0.635, 9.187, 12.018], [2.529, 9.743, 5.631], [4.157, 4.899, 9.705], [0.84, 8.974, 7.434], [9.613, 7.462, 8.805], [9.82, 1.981, 7.963], [0.315, 0.647, 5.943], [0.766, 8.778, 10.368], [5.934, 2.507, 5.537], [5.158, 8.145, 8.302], [8.399, 2.357, 11.925], [8.476, 1.712, 10.374], [3.251, 0.969, 9.036], [4.49, 3.641, 11.895], [5.305, 6.587, 7.919], [0.827, 1.644, 11.788], [7.894, 6.068, 7.438], [5.296, 4.14, 10.582], [7.062, 10.428, 5.491], [6.063, 2.906, 9.829], [6.581, 5.103, 5.379], [7.075, 1.338, 7.689], [5.059, 8.904, 5.254], [7.426, 7.683, 5.418], [5.318, 8.318, 9.872], [1.275, 8.185, 13.083], [6.15, 0.269, 10.038], [7.965, 5.372, 11.269], [0.003, 4.905, 5.966], [1.467, 10.311, 6.716], [2.9, 5.617, 5.76], [6.392, 8.9, 7.559], [5.436, 4.038, 5.844], [1.89, 2.766, 12.26], [0.625, 0.237, 15.732], [9.575, 9.416, 12.467], [0.161, 3.307, 5.813], [8.515, 2.015, 5.64], [6.363, 5.272, 10.952], [8.178, 6.735, 12.059], [1.342, 0.178, 12.216], [3.173, 2.096, 10.215], [6.932, 10.077, 16.322], [6.063, 1.518, 8.967], [7.073, 1.446, 6.071], [10.377, 5.223, 7.565], [4.625, 1.343, 8.268], [3.629, 8.592, 5.924], [8.766, 5.229, 9.819], [6.535, 8.962, 5.92], [9.963, 1.967, 6.343], [4.356, 5.309, 8.184], [4.043, 1.352, 12.868], [9.2, 5.596, 5.245], [3.428, 2.386, 11.831], [3.554, 10.152, 9.998], [4.993, 9.734, 10.685], [9.514, 10.111, 9.089], [1.372, 5.433, 5.292], [4.016, 4.548, 5.173], [2.956, 5.472, 7.386], [5.168, 4.098, 7.46], [2.117, 0.875, 7.79], [7.5, 1.126, 16.59], [3.246, 7.139, 5.353], [9.157, 5.873, 8.418], [7.403, 1.692, 12.971], [4.257, 7.375, 23.827], [4.545, 3.857, 15.993], [0.76, 10.189, 23.782], [6.12, 10.122, 19.628], [2.31, 9.324, 18.043], [0.759, 3.569, 22.292], [4.26, 8.821, 22.305], [5.643, 1.336, 18.678], [6.011, 4.984, 21.81], [2.324, 4.948, 19.57], [2.711, 6.437, 18.288], [0.644, 6.216, 19.707], [4.258, 3.568, 22.294], [7.929, 6.176, 19.747], [4.298, 9.406, 20.119], [6.011, 10.234, 21.82], [0.758, 4.935, 23.767], [7.757, 10.188, 23.781], [7.761, 4.936, 23.767], [2.509, 4.983, 21.811], [7.666, 3.646, 20.129], [3.569, 1.477, 16.365], [1.122, 7.697, 18.231], [7.756, 2.131, 23.823], [6.726, 9.249, 17.74], [7.756, 7.376, 23.825], [2.97, 1.586, 19.062], [6.008, 6.231, 23.397], [7.924, 7.337, 18.056], [4.257, 2.129, 23.825], [0.759, 8.823, 22.307], [9.542, 9.939, 19.717], [7.528, 2.32, 18.368], [2.51, 2.454, 22.01], [9.509, 7.708, 22.015], [7.759, 8.822, 22.306], [9.508, 10.235, 21.825], [6.155, 5.037, 19.688], [6.008, 7.708, 22.014], [2.508, 10.235, 21.822], [9.508, 6.23, 23.397], [9.507, 0.987, 23.406], [2.508, 6.23, 23.397], [8.341, 3.964, 11.974], [9.588, 4.901, 19.582], [0.759, 2.131, 23.822], [9.144, 4.584, 16.098], [6.008, 0.984, 23.404], [1.23, 7.64, 16.231], [5.922, 5.357, 16.324], [9.582, 8.594, 18.189], [8.063, 9.361, 15.377], [0.726, 3.719, 20.143], [5.583, 10.162, 15.422], [7.686, 8.875, 20.174], [9.508, 2.456, 22.011], [4.263, 10.187, 23.779], [6.092, 3.793, 18.046], [4.26, 4.934, 23.767], [9.517, 5.922, 17.729], [9.225, 3.42, 18.037], [5.966, 6.377, 18.172], [4.159, 2.655, 17.81], [9.509, 4.983, 21.809], [6.007, 2.455, 22.011], [7.757, 3.57, 22.292], [2.509, 7.709, 22.015], [4.263, 4.196, 20.025], [2.41, 10.355, 19.704], [2.508, 0.986, 23.405], [0.827, 8.925, 20.214], [0.759, 7.375, 23.826], [7.298, 4.064, 15.493], [5.404, 2.024, 14.591], [10.357, 5.568, 14.931], [0.956, 1.955, 17.347], [0.421, 0.744, 19.202], [9.921, 2.011, 12.506], [0.534, 1.572, 10.188], [6.21, 8.025, 14.046], [10.079, 2.874, 15.65], [2.425, 3.854, 17.825], [7.66, 6.636, 16.139], [7.894, 8.866, 10.87], [9.346, 0.908, 14.665], [2.535, 5.539, 15.848], [4.792, 6.549, 15.259], [2.806, 9.689, 15.676], [10.056, 7.74, 14.668], [8.016, 0.819, 19.538]]}, "structure_after_r2SCAN": {"cell_angstrom": [10.5, 10.5, 29.0], "elements": "O Si Si O Si Si O O O O O O O O Si Si O Si O O Si O Si O O O O O O O O O Si Si Si Si O Si O O O O O O O O O Si Si Si O O Si O Si Si Si O O Si O Si O O O O O O O O Si O O O O Hf O Hf Hf O O Hf O O Hf O O O O O O O O O Hf O O O O Hf Hf O Hf Hf Hf O O Hf O Hf O O Hf Hf Hf O Hf O Hf Hf O Hf O O O O O O O O O O O O Hf O O Hf O O Hf Hf O O O La O La O O O Sr O O O Sr La Sr O Sr La O", "tags": "001111010100100111101010100001111000001110011111100001000101111000001001212112212111211222221112121212211222212222211212111111122121111222211212111111111111111111", "positions_angstrom": [[3.792, 8.636, 7.56], [7.759, 6.128, 5.827], [9.752, 1.122, 9.31], [5.46, 9.244, 12.132], [0.065, 8.723, 8.862], [0.767, 8.841, 11.842], [2.529, 9.743, 5.631], [4.192, 4.922, 9.717], [0.84, 8.974, 7.434], [9.598, 7.414, 8.834], [9.82, 1.981, 7.963], [0.315, 0.647, 5.943], [0.96, 8.634, 10.199], [5.934, 2.507, 5.537], [5.158, 8.145, 8.302], [8.412, 2.008, 11.799], [8.499, 1.598, 10.202], [3.232, 0.972, 8.965], [4.409, 3.498, 11.832], [5.305, 6.587, 7.919], [0.864, 1.323, 11.796], [7.894, 6.068, 7.438], [5.278, 4.084, 10.589], [7.062, 10.428, 5.491], [6.068, 2.902, 9.803], [6.581, 5.103, 5.379], [7.075, 1.338, 7.689], [5.059, 8.904, 5.254], [7.426, 7.683, 5.418], [5.25, 8.41, 9.866], [1.436, 7.739, 12.77], [6.139, 0.258, 10.012], [8.006, 5.08, 11.229], [0.003, 4.905, 5.966], [1.467, 10.311, 6.716], [2.9, 5.617, 5.76], [6.392, 8.9, 7.559], [5.436, 4.038, 5.844], [2.026, 2.344, 12.315], [0.467, -0.997, 15.33], [9.69, 9.004, 12.187], [0.161, 3.307, 5.813], [8.515, 2.015, 5.64], [6.355, 5.184, 11.075], [8.327, 6.377, 12.096], [1.36, -0.149, 12.23], [3.032, 2.235, 9.967], [6.913, 8.745, 15.667], [6.065, 1.497, 8.959], [7.073, 1.446, 6.071], [10.377, 5.223, 7.565], [4.625, 1.343, 8.268], [3.629, 8.592, 5.924], [8.73, 5.085, 9.749], [6.535, 8.962, 5.92], [9.963, 1.967, 6.343], [4.356, 5.309, 8.184], [4.297, 0.902, 11.913], [9.2, 5.596, 5.245], [3.454, 2.219, 11.529], [3.465, 10.156, 9.882], [4.87, 9.909, 10.777], [9.534, 10.011, 9.043], [1.372, 5.433, 5.292], [4.016, 4.548, 5.173], [2.956, 5.472, 7.386], [5.168, 4.098, 7.46], [2.117, 0.875, 7.79], [7.4, -0.167, 15.905], [3.246, 7.139, 5.353], [9.157, 5.873, 8.418], [7.484, 0.992, 12.572], [4.323, 5.846, 23.098], [4.667, 2.518, 15.314], [0.826, 8.66, 23.053], [6.169, 8.687, 18.927], [2.362, 7.877, 17.359], [0.825, 2.041, 21.563], [4.326, 7.292, 21.576], [5.691, -0.064, 18.069], [6.077, 3.455, 21.082], [2.408, 3.543, 18.898], [2.795, 5.047, 17.652], [0.711, 4.754, 19.057], [4.324, 2.04, 21.565], [8.004, 4.697, 19.067], [4.369, 7.926, 19.395], [6.077, 8.705, 21.092], [0.824, 3.406, 23.038], [7.823, 8.66, 23.052], [7.827, 3.407, 23.038], [2.575, 3.454, 21.082], [7.704, 2.181, 19.447], [3.65, 0.166, 15.661], [1.175, 6.244, 17.556], [7.822, 0.602, 23.094], [6.824, 7.876, 17.06], [7.822, 5.847, 23.097], [3.024, 0.142, 18.33], [6.074, 4.702, 22.668], [7.983, 5.979, 17.464], [4.323, 0.6, 23.096], [0.825, 7.294, 21.578], [9.616, 8.505, 18.999], [7.571, 0.932, 17.746], [2.576, 0.926, 21.281], [9.575, 6.179, 21.286], [7.825, 7.293, 21.577], [9.574, 8.706, 21.096], [6.209, 3.615, 18.985], [6.074, 6.179, 21.285], [2.574, 8.706, 21.094], [9.574, 4.701, 22.668], [9.573, -0.541, 22.677], [2.574, 4.702, 22.668], [8.207, 3.603, 11.864], [9.662, 3.454, 18.887], [0.825, 0.602, 23.093], [9.282, 3.467, 15.369], [6.074, -0.545, 22.675], [1.29, 6.231, 15.558], [6.036, 4.032, 15.646], [9.644, 7.224, 17.426], [8.012, 8.185, 14.613], [0.814, 2.236, 19.377], [5.492, 8.758, 14.912], [7.748, 7.371, 19.421], [9.574, 0.927, 21.283], [4.329, 8.658, 23.05], [6.162, 2.402, 17.35], [4.326, 3.406, 23.038], [9.657, 4.579, 17.082], [9.256, 1.992, 17.376], [6.019, 4.996, 17.52], [4.238, 1.278, 17.161], [9.575, 3.454, 21.081], [6.073, 0.927, 21.282], [7.823, 2.041, 21.564], [2.575, 6.18, 21.286], [4.334, 2.705, 19.311], [2.468, 8.903, 18.996], [2.574, -0.543, 22.676], [0.881, 7.424, 19.486], [0.825, 5.846, 23.097], [7.475, 2.761, 14.871], [5.458, 0.629, 14.062], [10.177, 4.535, 14.044], [0.984, 0.741, 16.912], [0.526, -0.691, 18.663], [9.924, 1.718, 12.401], [0.6, 1.321, 10.183], [6.058, 6.866, 13.383], [10.472, 1.888, 15.078], [2.559, 2.504, 17.145], [7.742, 5.363, 15.535], [7.732, 8.878, 10.886], [9.367, -0.046, 14.239], [2.632, 4.154, 15.125], [4.89, 5.191, 14.58], [2.709, 8.413, 15.053], [10.008, 6.745, 14.121], [8.088, -0.64, 18.822]]}, "run_times": ["melt and quench of 2 cells with the learned potential PET-MAD, 64 runs (162 atoms): 2,197 to 5,242 s each on 4 vCPUs (AMD EPYC, Intel Xeon).", "r²SCAN relaxation, 128 runs (162 atoms): 117 to 1,333 s each on 16 vCPUs (AMD EPYC, Intel Xeon).", "HSE06 single point, 4 runs (162 atoms): 443 to 691 s each on 16 vCPUs (AMD EPYC)."]}